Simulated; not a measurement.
{"formula": "Cs4PbU3S12", "space_group": "Im-3m", "property": "band gap", "method": {"name": "HSE06, without phonons or spin–orbit coupling, but for the values that name the coupling", "program": "dft", "known_error": "In our three tests on gaps that end in an empty f level, HSE06 without spin–orbit coupling lay 0 to 1.1 eV above the measured optical gap."}, "notes": ["Whether the gap is direct is left open, since the calculated cell is nearly 4 copies of a smaller one, whose bands it folds together.", "The change that spin–orbit coupling makes to the gap is from HSE06 made self-consistent with it.", "The remaining notes are on the crystal's structure and ground state.", "The ground state's two gaps alone don't show whether spin–orbit coupling has inverted the bands."], "caution": "Some of these results are doubtful; see the notes after them.", "structure": {"cell": {"a": 10.493}, "sites": [["Cs", "8c", 0.25, 0.25, 0.25], ["Pb", "2a", 0, 0, 0], ["U", "6b", 0, 0.5, 0.5], ["S", "12d", 0.25, 0, 0.5], ["S", "12e", 0.2687, 0, 0]], "relaxed_in": "r²SCAN+rVV10", "starting_structure": "a calculated one from the Alexandria database"}, "values": {"band_gap_eV": 1.28, "gap_type": null, "least_direct_gap_eV": null, "band_gap_with_spin_orbit_eV": 0.82}, "ground_state": {"method": "r²SCAN+rVV10", "program": "dft", "energy_above_hull_meV_per_atom": 28, "band_gap_eV": 0.68, "band_gap_with_spin_orbit_eV": 0.36, "magnetic_order": "none"}, "notes_on_the_results": {"notes": ["In so narrow a gap the coupling may have inverted the bands, which this calculation doesn't check."]}, "run_times": {"this_property": ["HSE06 single point with band energies, 2 runs (20 atoms): 83 s (3×3×3 k-mesh, bands at 4 k-points) and 95 s (2×2×2 k-mesh, bands at 2 k-points) on 16 vCPUs.", "HSE06+SOC single point with band energies (20 atoms, 3×3×3 k-mesh, bands at 1 k-point): 18 min on 16 vCPUs (Intel Xeon).", "Together these used 5.7 vCPU-hours."]}}